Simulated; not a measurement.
{"formula": "TiRuTe", "space_group": "F-43m", "property": "band gap under pressure", "method": {"name": "r²SCAN, from cells of slightly less and more volume with the shape and atoms relaxed, at 0 K", "program": "dft", "known_error": "In our tests of r²SCAN on nine mostly stiff crystals without moments, the gap's dE/d ln V was on average 1.0 eV from the measured one and its dE/dP 7 meV per GPa, though a soft crystal's error per GPa can be many times that."}, "notes": ["The slopes leave out spin–orbit coupling, which can change them."], "caution": "Some of these results are doubtful; see the notes after them.", "values": {"gap_slope_with_pressure_meV_per_GPa": 0.6, "gap_slope_with_log_volume_eV": -0.1, "least_direct_gap_slope_with_log_volume_eV": -7.87, "hydrostatic_bulk_modulus_GPa": 158}, "structure": {"cell": {"a": 6.103}, "sites": [["Ti", "4a", 0, 0, 0], ["Ru", "4c", 0.25, 0.25, 0.25], ["Te", "4b", 0.5, 0.5, 0.5]], "relaxed_in": "r²SCAN", "starting_structure": "a calculated one from the Open Quantum Materials Database"}, "ground_state": {"method": "r²SCAN", "program": "dft", "energy_above_hull_meV_per_atom": 40, "band_gap_eV": 1.02, "band_gap_with_spin_orbit_eV": 0.98, "magnetic_order": "none"}, "notes_on_the_results": {"notes": ["With 2% less and more volume (steps of 0.02 in ln V), and the shape and atoms relaxed, the pressure changes by +3.32 and −3.02 GPa, which is a bulk modulus of 158 GPa.", "The r²SCAN gap changes by +2 meV when squeezed and by −2 meV when stretched, so dE/d ln V is −0.10 eV and dE/dP is 0.6 meV per GPa.", "The least direct gap changes by +160 meV when squeezed and by −155 meV when stretched, so its dE/d ln V is −7.87 eV and its dE/dP is 49.7 meV per GPa.", "A slope of under 1 eV in the volume is within the method's error, so even its sign is unsure.", "The remaining notes are on the crystal's structure and ground state.", "Without spin–orbit coupling, a narrow gap in r²SCAN of a compound of Sb, Te, Hg or Tl can be too wide as well as too narrow."]}, "run_times": {"this_property": ["r²SCAN relaxation in a fixed cell, 3 runs (3 atoms, 9×9×9 k-mesh, 1 step): 6 s each on 4 vCPUs (AMD EPYC), summing to 18 s.", "r²SCAN single point with band energies, 3 runs (3 atoms, 6×6×6 k-mesh, bands at 33 k-points): 5 s each on 4 vCPUs (AMD EPYC), summing to 15 s.", "Together these used 2.2 vCPU-minutes."]}}